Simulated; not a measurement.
{"formula": "Sr4GeI4", "space_group": "C2/m", "property": "orbital make-up of the electronic states", "method": {"name": "r²SCAN+rVV10, with Löwdin's projections of the states", "program": "our DFT code", "known_error": "In our tests on 61 crystals, our DFT code and VASP agreed within 0.05 eV on a centre and 1 point on a share nine times in ten, but another choice of orbitals often changes a share by 10 to 60% of itself, and typically moves a centre by 0.1 eV, or by 0.3 for an early metal's d and 0.7 for a metal's p."}, "notes": ["Our DFT code projects the states on free atoms' orbitals, made orthogonal by Löwdin's method, and our own script averages over energy, so counts and shares are approximate.", "A shell's centre is the mean energy of the middle 80% of its filled states, over all its element's atoms, and its marks are the means around their 10% and 90% points. Its count includes its share of the bonds, so a formally empty shell has one too.", "Energies are from the valence-band top, and states are counted down to −17 eV. A shell may have gaps between its marks, so its centre is a mean and needn't be a level. Weight in a distant band can pull a mark far out, and the centre too.", "The shares of the highest filled and the lowest empty state are means over any states that are degenerate with them. Those within 0.3 eV can differ, since a flatter band nearby can outweigh that state.", "The rest of the states lies in shells that aren't named, such as most elements' outer s, or in no orbital, as between the atoms. Most metals' empty p shells aren't projected on, so their neighbours' counts and shares take in part of that weight.", "The empty d shell of Sr is projected on for the shares, and not for the counts.", "The d shell of Sr is wide enough to take in part of the neighbours' states, so its weight in the filled states can be too high.", "These states are calculated without spin–orbit coupling, which would split I 5p."], "caution": "The crystal's structure or ground state is in some doubt; see the notes after the results.", "structure": {"cell": {"a": 15.651, "b": 4.681, "c": 11.345, "beta": 119.62}, "sites": [["Sr", "4i", 0.1813, 0, 0.277], ["Sr", "4i", 0.417, 0, 0.0911], ["Ge", "2a", 0, 0, 0], ["I", "4i", 0.1928, 0, 0.7943], ["I", "4i", 0.3918, 0, 0.5812]], "relaxed_in": "r²SCAN+rVV10", "starting_structure": "a calculated one from the Alexandria database"}, "values": {"filled_shells": {"Ge 4s": {"electrons_per_atom": 1.7, "centre_eV": -7.08, "lower_mark_eV": -7.2, "upper_mark_eV": -6.5}, "Ge 4p": {"electrons_per_atom": 4.6, "centre_eV": -0.71, "lower_mark_eV": -1.1, "upper_mark_eV": -0.3}, "I 5p": {"electrons_per_atom": 5.7, "centre_eV": -4.49, "lower_mark_eV": -5.2, "upper_mark_eV": -3.9}}, "shares_within_0.3_eV_of_the_valence_band_top_percent": {"Ge 4p": 56, "Sr 4d": 39, "I 5p": 1, "the rest": 3}, "shares_within_0.3_eV_of_the_conduction_band_bottom_percent": {"Sr 4d": 91, "I 5p": 2, "Ge 4p": 1, "the rest": 6}, "shares_of_the_highest_filled_state_percent": {"Ge 4p": 58, "Sr 4d": 40, "I 5p": 1, "the rest": 1}, "shares_of_the_lowest_empty_state_percent": {"Sr 4d": 92, "I 5p": 2, "the rest": 7}}, "ground_state": {"method": "r²SCAN+rVV10", "program": "our DFT code", "energy_above_hull_meV_per_atom": 0, "magnetic_order": "none"}, "notes_on_the_results": {"notes": ["The remaining notes are on the crystal's structure and ground state.", "At its size, the gap in r²SCAN+rVV10 is typically 20 to 40% too narrow, by our tests, and can be under half the real one."]}, "run_times": {"this_property": ["Our DFT code, r²SCAN+rVV10 single point with density of states, 2 runs (9 atoms, 7×7×7 k-mesh, 13×13×13 k-mesh for the density of states): 80 to 81 s each on 16 vCPUs (AMD EPYC).", "Of these, the runs added for the analysis of the shells (methods run: r²SCAN+rVV10) used 22 vCPU-minutes.", "Of these, the runs added for the analysis of the band edges (methods run: r²SCAN+rVV10) used 21 vCPU-minutes.", "A calculation may also rest on runs that weren't added for it."]}}